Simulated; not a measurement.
{"formula": "BiSiF7", "space_group": "P2_1", "property": "Bader charges", "method": {"name": "r²SCAN, with Bader's analysis of the density", "program": "our DFT code", "known_error": "In our tests on over 100 crystals, our DFT code's and VASP's mean charges of an element differed by 0.01 e in the median, and by about 0.3 e at most, in perchlorates, where our DFT code's match a calculation with all the electrons."}, "notes": ["Sites are numbered by element in the order of the structure's list, and are given only where an element's atoms differ by 0.05 e or more.", "A Bader charge is not an oxidation state: in a salt it's usually smaller, and in an alloy it also counts how the atoms share the space.", "Our own script averages the atoms' charges, and gives any maximum of the density on a bond between two like atoms of a non-metal or metalloid to those atoms.", "The values leave out spin–orbit coupling.", "The remaining notes are on the crystal's structure and ground state.", "Without spin–orbit coupling, the gap in r²SCAN of a compound of Pb, Bi or Po can be far wider than the real one, as it is in PbTe and Bi₂Te₃.", "With spin–orbit coupling a gap in r²SCAN is usually too narrow, so it needn't be nearer the real one than the gap without."], "structure": {"cell": {"a": 5.915, "b": 5.185, "c": 7.864, "beta": 100.4}, "sites": [["Bi", "2a", 0.1689, 0, 0.1841], ["Si", "2a", 0.2996, 0.0233, 0.7174], ["F", "2a", 0.0681, 0.8357, 0.7176], ["F", "2a", 0.1031, 0.6301, 0.0387], ["F", "2a", 0.127, 0.2921, 0.7105], ["F", "2a", 0.2535, 0.0156, 0.5013], ["F", "2a", 0.3488, 0.0452, 0.9386], ["F", "2a", 0.4739, 0.7227, 0.2852], ["F", "2a", 0.4752, 0.7674, 0.732]], "relaxed_in": "r²SCAN", "starting_structure": "a guess, made by putting other elements into another crystal's structure, and relaxing or resizing it with learned potentials"}, "values": {"mean_charges_e": {"Bi": 2.38, "Si": 3.42, "F": -0.83}, "charges_of_unlike_sites_e": {"F1": -0.85, "F2": -0.75, "F3": -0.83, "F4": -0.85, "F5": -0.84, "F6": -0.84, "F7": -0.85}, "mean_basin_volumes_Å3": {"Bi": 16.1, "Si": 2.3, "F": 13.8}}, "ground_state": {"method": "r²SCAN", "program": "our DFT code", "energy_above_hull_meV_per_atom": 0, "magnetic_order": "none"}, "notes_on_the_results": {"notes": ["The basins leave out 3% of the cell, where the density is under 0.001 electrons per bohr³."]}, "run_times": {"this_property": ["Our DFT code, r²SCAN single point with Bader charges (18 atoms, 160 k-points): 14 s on 16 vCPUs (AMD EPYC)."]}}